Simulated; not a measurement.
{"material": "amorphous SiO₂/largely crystalline HfO₂ with an oxide layer of 75% Ti and 25% Mo", "family": "dipole layers between amorphous silica and largely crystalline hafnia", "design": {"dopant": "Ti", "codopant": "Mo", "share": 25}, "added_cations_1e14_per_cm2": {"Mo": 1.81, "Ti": 5.44}, "method": "Learned potentials made this structure. NEP89 quenched the two films, and PET-MAD relaxed them, and then, with every mass set to 25 u, melted the middle of the stack at 5000 K, held it at 3200 K for 4.5 ps, cooled it to 1400 K in 9 ps and then to 100 K, and relaxed it. r²SCAN at 500 eV (PAW, Γ point, dipole correction) then relaxed it for up to 12 steps, towards 0.12 eV/Å. Atoms tagged 0 stayed where the potentials put them, and those tagged 2 moved as one body. The undoped stacks' and crystalline oxides' values were calculated beforehand in the DFT code, with the same PAW files. A threshold shift is the vacuum step of a blank, which is the same stack with a layer of HfO₂, less this stack's.", "check_against_measurements": "This method missed its check: for six elements, differences between mean shifts were 0.32 V off, where 0.25 was allowed and predicting no change gives 0.44. That supports a large change's direction, and not its size. The other quantities are unchecked. No measured shift was compared for Mo. Measured with Ti alone, in other stacks: about +0.25 V for 1 nm of its oxide (Maeng et al., Applied Physics Letters 96, 082905, 2010).", "limits": "There is no silicon channel, gate metal or fixed charge, and the layer was put at the interface by hand. The potentials have no explicit long-range electrostatics. PET-MAD's energies favour large dipoles more than r²SCAN's do, so it probably exaggerates differences between layers. The slab's free faces can set its gap. The melt's height is fixed by an assumed volume for each oxide, which the added thickness mostly repeats.", "note": "This is one small glass. Its step scatters from glass to glass by 0.6 to 1.2 V, depending on the layer, so only the mean of many is a prediction. A state's shares are as the DFT code divides it among the atoms, and another division would give other shares.", "zero_of_the_shifts": "The blank only adds HfO₂ to HfO₂, which should shift nothing, yet its vacuum step lies 0.26 ± 0.05 V from that of the stack with no layer, for an unknown cause. So the zero of these shifts is unsure by about that much, and those from the blank were mostly more negative than the measured ones. This layer's mean shift is negative from the blank and positive from the stack with no layer, so the calculation doesn't show which way it moves a threshold.", "threshold_shift_of_all_cells_V": {"mean": -0.128, "standard_error": 0.061, "cells": 125, "mean_from_the_stack_with_no_layer": 0.131}, "r2SCAN": {"vacuum_step_hafnia_less_silica_eV": -0.933, "slab_gap_eV": 2.599, "highest_filled_state_shares": {"O": 0.95, "Si": 0.0, "Hf": 0.03, "Ti": 0.01, "Mo": 0.0}, "lowest_empty_state_shares": {"O": 0.35, "Si": 0.0, "Hf": 0.02, "Ti": 0.1, "Mo": 0.52}, "threshold_shift_V": -0.093, "largest_force_left_eV_per_angstrom": 0.105, "dopants": {"Mo": {"effective_coordination_number": 4.36, "oxygen_bond_angstrom": 1.823, "share_of_its_oxygens_on_Si": 0.0, "share_of_its_oxygens_on_Hf": 0.4}, "Ti": {"effective_coordination_number": 4.08, "oxygen_bond_angstrom": 1.864, "share_of_its_oxygens_on_Si": 0.28, "share_of_its_oxygens_on_Hf": 0.52}}, "Si_O_Si_bridges": 44, "oxygens_on_one_Si": 8, "O_O_bonds": 0}, "structure_from_the_learned_potentials": {"cell_angstrom": [10.5, 10.5, 29.0], "elements": "O Si O Si O O O O O O Si O Si O O O O Si O Si O O O Si O O Si O O O O Si Si Si O O Si O Si O O O O O O O Si Si Si O Si O Si Si O Si O O O O Si O Si Si O O O O O O Si O O Hf O O O O O O O Hf O O Hf O O Hf Hf Hf Hf O O O O O Hf O O O O O Hf O Hf Hf Hf O Hf O Hf Hf O O O Hf O Hf Hf O O O O Hf O O O O O O Hf O O Hf O O Hf O O Hf Hf O O O O O O O O O Ti Ti O O Mo Mo O O Ti Ti Ti O O O O O O O Ti O", "tags": "10001100010110110101101110011001111100011100111000100111100001000000010011211212221112221112221121211221212112211211211221221222211222112112221111111111111111111111111111", "positions_angstrom": [[4.648, 4.081, 9.902], [8.499, 0.38, 6.241], [6.005, 5.307, 7.833], [9.253, 5.872, 6.776], [6.216, 2.75, 11.625], [7.144, 3.524, 9.408], [2.183, 1.842, 8.022], [8.112, 10.235, 7.684], [0.698, 2.908, 6.102], [6.593, 8.956, 9.205], [9.8, 2.844, 6.949], [0.322, 6.706, 10.248], [0.953, 1.693, 9.138], [5.594, 0.103, 7.215], [2.135, 4.987, 11.201], [8.498, 1.804, 10.981], [1.512, 9.627, 7.69], [7.51, 8.586, 10.493], [10.091, 1.973, 8.285], [9.368, 6.464, 9.572], [6.528, 0.338, 12.171], [7.318, 10.379, 5.229], [6.412, 0.976, 9.556], [5.286, 4.122, 11.42], [6.549, 8.322, 11.746], [7.854, 5.862, 5.944], [1.434, 7.113, 5.927], [0.36, 0.426, 10.004], [2.724, 8.441, 9.67], [1.994, 0.681, 5.661], [9.397, 4.352, 7.315], [2.215, 7.624, 13.157], [9.609, 0.485, 11.045], [1.423, 3.582, 11.668], [7.953, 3.751, 16.366], [4.346, 9.716, 11.243], [5.011, 2.874, 6.026], [5.503, 6.865, 5.726], [4.252, 7.87, 5.734], [8.289, 7.223, 10.432], [1.982, 9.094, 12.373], [1.363, 2.667, 10.353], [9.069, 6.907, 8.04], [4.816, 9.271, 5.018], [8.623, 9.756, 10.711], [3.418, 7.274, 12.042], [6.875, 1.406, 11.032], [2.5, 8.381, 8.082], [2.096, 2.129, 6.417], [8.59, 2.023, 6.219], [3.111, 8.677, 11.221], [5.71, 4.23, 5.445], [5.738, 3.947, 8.71], [0.776, 5.821, 11.536], [9.102, 4.915, 9.884], [5.603, 9.506, 12.254], [10.458, 4.392, 11.934], [1.685, 7.072, 7.546], [0.053, 6.23, 5.808], [9.991, 10.393, 5.935], [1.025, 9.971, 6.16], [4.271, 4.124, 12.622], [6.66, 10.376, 8.397], [6.28, 5.552, 6.232], [3.852, 8.416, 7.201], [5.303, 1.534, 5.144], [3.381, 3.003, 5.992], [5.571, 2.79, 7.571], [1.128, 8.597, 5.332], [1.982, 2.945, 13.025], [5.718, 0.02, 5.592], [2.946, 6.941, 5.241], [1.257, 0.519, 20.322], [7.768, 9.343, 18.796], [6.426, 9.251, 22.162], [5.777, 9.133, 16.444], [9.959, 5.747, 18.516], [6.423, 4.004, 22.164], [7.16, 2.743, 18.577], [8.176, 3.678, 23.974], [8.175, 8.93, 23.975], [4.673, 5.119, 22.457], [8.139, 0.359, 20.291], [9.904, 9.191, 19.115], [10.023, 1.026, 19.498], [9.924, 9.252, 22.159], [1.182, 1.236, 23.922], [8.174, 10.367, 22.449], [7.476, 1.65, 16.76], [3.035, 1.562, 19.848], [8.377, 4.389, 18.483], [9.927, 1.278, 21.968], [4.676, 1.236, 23.921], [2.922, 4.005, 22.164], [6.957, 5.857, 17.99], [8.652, 1.458, 15.106], [4.676, 10.366, 22.45], [4.634, 2.72, 20.125], [1.172, 3.676, 23.982], [5.857, 1.248, 15.818], [7.021, 6.309, 15.232], [6.425, 6.529, 21.972], [2.924, 7.782, 23.554], [8.056, 7.852, 20.208], [2.924, 2.529, 23.549], [4.65, 10.391, 15.123], [9.925, 2.532, 23.55], [4.645, 5.793, 20.268], [10.163, 9.281, 16.986], [1.17, 8.929, 23.976], [1.174, 5.117, 22.457], [10.029, 7.271, 19.95], [1.111, 1.383, 15.222], [2.927, 1.282, 21.962], [8.376, 8.33, 17.159], [2.812, 6.649, 19.802], [4.67, 3.676, 23.978], [6.471, 6.521, 19.858], [4.51, 9.69, 18.142], [9.928, 4.001, 22.163], [8.167, 1.239, 23.919], [4.582, 6.789, 16.598], [1.181, 6.489, 23.926], [1.173, 10.368, 22.449], [8.796, 0.435, 17.718], [2.929, 6.532, 21.97], [2.923, 9.257, 22.167], [9.924, 6.528, 21.972], [8.176, 6.488, 23.927], [0.625, 3.537, 16.775], [6.192, 1.587, 19.927], [6.423, 1.279, 21.963], [4.676, 8.926, 23.975], [6.425, 7.78, 23.554], [1.308, 5.142, 20.327], [7.955, 5.113, 20.306], [9.925, 7.784, 23.551], [3.34, 8.135, 18.548], [9.833, 3.017, 19.102], [6.422, 2.531, 23.547], [8.176, 5.118, 22.454], [4.675, 6.486, 23.932], [4.605, 0.051, 20.213], [3.301, 9.449, 16.319], [2.577, 7.457, 14.698], [3.414, 0.9, 17.973], [3.117, 2.824, 15.855], [7.945, 4.205, 13.424], [1.316, 7.828, 20.342], [0.884, 6.733, 12.852], [3.606, 2.965, 13.959], [6.229, 7.328, 16.741], [6.564, 5.154, 11.376], [5.507, 3.886, 14.832], [7.105, 4.553, 14.9], [1.69, 2.142, 16.786], [10.136, 0.602, 12.538], [0.723, 0.716, 17.648], [2.771, 7.653, 16.553], [1.025, 4.54, 18.611], [7.969, 4.05, 10.954], [2.023, 2.905, 18.694], [5.998, 8.177, 18.734], [5.166, 9.16, 13.735], [1.039, 7.893, 17.002], [10.103, 9.585, 15.026], [2.26, 5.709, 18.029], [4.032, 1.304, 13.763], [10.076, 0.712, 14.361], [6.315, 0.33, 18.323]]}, "structure_after_r2SCAN": {"cell_angstrom": [10.5, 10.5, 29.0], "elements": "O Si O Si O O O O O O Si O Si O O O O Si O Si O O O Si O O Si O O O O Si Si Si O O Si O Si O O O O O O O Si Si Si O Si O Si Si O Si O O O O Si O Si Si O O O O O O Si O O Hf O O O O O O O Hf O O Hf O O Hf Hf Hf Hf O O O O O Hf O O O O O Hf O Hf Hf Hf O Hf O Hf Hf O O O Hf O Hf Hf O O O O Hf O O O O O O Hf O O Hf O O Hf O O Hf Hf O O O O O O O O O Ti Ti O O Mo Mo O O Ti Ti Ti O O O O O O O Ti O", "tags": "10001100010110110101101110011001111100011100111000100111100001000000010011211212221112221112221121211221212112211211211221221222211222112112221111111111111111111111111111", "positions_angstrom": [[4.635, 4.078, 9.886], [8.499, 0.38, 6.241], [6.005, 5.307, 7.833], [9.253, 5.872, 6.776], [6.214, 2.815, 11.61], [7.155, 3.554, 9.402], [2.183, 1.842, 8.022], [8.112, 10.235, 7.684], [0.698, 2.908, 6.102], [6.618, 8.978, 9.238], [9.8, 2.844, 6.949], [0.344, 6.758, 10.242], [0.958, 1.738, 9.145], [5.594, 0.103, 7.215], [2.186, 5.077, 11.186], [8.501, 1.865, 10.964], [1.512, 9.627, 7.69], [7.548, 8.643, 10.531], [10.091, 1.973, 8.285], [9.388, 6.504, 9.58], [6.549, 0.412, 12.162], [7.318, 10.379, 5.229], [6.425, 1.002, 9.54], [5.278, 4.182, 11.396], [6.596, 8.392, 11.794], [7.854, 5.862, 5.944], [1.434, 7.113, 5.927], [0.389, 0.493, 10.046], [2.758, 8.451, 9.662], [1.994, 0.681, 5.661], [9.397, 4.352, 7.315], [2.21, 7.786, 13.154], [9.625, 0.566, 11.079], [1.461, 3.668, 11.637], [7.96, 4.049, 16.354], [4.397, 9.76, 11.21], [5.011, 2.874, 6.026], [5.503, 6.865, 5.726], [4.252, 7.87, 5.734], [8.326, 7.278, 10.449], [1.983, 9.211, 12.294], [1.358, 2.78, 10.303], [9.069, 6.907, 8.04], [4.816, 9.271, 5.018], [8.66, 9.815, 10.745], [3.441, 7.382, 12.088], [6.882, 1.469, 11.01], [2.5, 8.381, 8.082], [2.096, 2.129, 6.417], [8.59, 2.023, 6.219], [3.146, 8.745, 11.203], [5.71, 4.23, 5.445], [5.738, 3.947, 8.71], [0.829, 5.907, 11.544], [9.115, 4.955, 9.896], [5.629, 9.58, 12.262], [10.524, 4.486, 11.947], [1.685, 7.072, 7.546], [0.053, 6.23, 5.808], [9.991, 10.393, 5.935], [1.025, 9.971, 6.16], [4.3, 4.257, 12.616], [6.66, 10.376, 8.397], [6.28, 5.552, 6.232], [3.852, 8.416, 7.201], [5.303, 1.534, 5.144], [3.381, 3.003, 5.992], [5.571, 2.79, 7.571], [1.128, 8.597, 5.332], [2.023, 2.996, 12.974], [5.718, 0.02, 5.592], [2.946, 6.941, 5.241], [1.228, 0.819, 20.323], [7.73, 9.639, 18.805], [6.394, 9.581, 22.159], [5.806, 9.407, 16.458], [9.955, 6.021, 18.481], [6.392, 4.335, 22.16], [7.148, 3.038, 18.57], [8.145, 4.008, 23.971], [8.144, 9.26, 23.972], [4.642, 5.449, 22.454], [8.102, 0.671, 20.288], [9.872, 9.491, 19.129], [9.997, 1.315, 19.487], [9.893, 9.583, 22.156], [1.151, 1.566, 23.919], [8.143, 10.698, 22.446], [7.484, 1.938, 16.748], [3.014, 1.859, 19.87], [8.358, 4.688, 18.477], [9.896, 1.608, 21.965], [4.645, 1.566, 23.918], [2.89, 4.336, 22.161], [6.93, 6.154, 17.99], [8.721, 1.782, 15.136], [4.644, 10.696, 22.447], [4.615, 3.013, 20.094], [1.141, 4.006, 23.979], [5.928, 1.468, 15.738], [7.007, 6.573, 15.202], [6.393, 6.859, 21.969], [2.893, 8.112, 23.55], [8.03, 8.143, 20.205], [2.892, 2.86, 23.546], [4.706, 10.59, 15.096], [9.894, 2.862, 23.547], [4.62, 6.104, 20.27], [10.141, 9.567, 17.006], [1.139, 9.26, 23.973], [1.143, 5.447, 22.453], [9.998, 7.552, 19.931], [1.168, 1.542, 15.264], [2.896, 1.613, 21.959], [8.358, 8.605, 17.191], [2.777, 6.92, 19.797], [4.639, 4.006, 23.974], [6.445, 6.829, 19.858], [4.485, 9.974, 18.132], [9.896, 4.332, 22.16], [8.136, 1.57, 23.916], [4.583, 7.083, 16.579], [1.149, 6.819, 23.923], [1.142, 10.699, 22.446], [8.764, 0.71, 17.722], [2.898, 6.862, 21.966], [2.892, 9.587, 22.164], [9.893, 6.858, 21.969], [8.145, 6.818, 23.924], [0.798, 3.778, 16.75], [6.173, 1.89, 19.915], [6.391, 1.609, 21.96], [4.644, 9.256, 23.972], [6.394, 8.11, 23.551], [1.29, 5.428, 20.295], [7.94, 5.416, 20.298], [9.894, 8.115, 23.548], [3.334, 8.409, 18.542], [9.815, 3.303, 19.034], [6.391, 2.861, 23.544], [8.145, 5.448, 22.451], [4.643, 6.816, 23.928], [4.572, 0.359, 20.195], [3.327, 9.719, 16.317], [2.525, 7.735, 14.711], [3.342, 1.205, 17.95], [3.214, 2.919, 15.804], [7.944, 4.443, 13.369], [1.282, 8.107, 20.303], [0.924, 6.837, 12.847], [3.636, 3.064, 13.925], [6.237, 7.589, 16.728], [6.538, 5.23, 11.292], [5.556, 4.118, 14.819], [7.131, 4.818, 14.862], [1.794, 2.311, 16.822], [10.151, 0.763, 12.561], [0.69, 0.973, 17.661], [2.754, 7.913, 16.573], [1.032, 4.817, 18.546], [7.951, 4.128, 10.954], [2.008, 3.18, 18.739], [5.958, 8.48, 18.75], [5.159, 9.29, 13.744], [1.037, 8.203, 17.029], [10.033, 9.841, 15.046], [2.271, 6.007, 17.984], [4.132, 1.44, 13.652], [10.109, 0.965, 14.393], [6.276, 0.629, 18.312]]}, "run_times": ["melt and quench of 2 cells with the learned potential PET-MAD, 64 runs (170 atoms): 2,052 to 5,872 s each on 4 vCPUs (AMD EPYC, Intel Xeon).", "r²SCAN relaxation, 127 runs (170 atoms): 117 to 719 s each on 16 vCPUs (AMD EPYC, Intel Xeon).", "HSE06 single point, 4 runs (170 atoms): 478 to 1,026 s each on 16 vCPUs (AMD EPYC, Intel Xeon)."]}